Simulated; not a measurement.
{"formula": "TlMo3O8", "space_group": "C2/m", "property": "effective masses", "method": {"name": "r²SCAN+U without spin–orbit coupling or phonons, as the bare bands' conductivity masses, averaged over each edge's carriers at 300 K", "program": "The DFT code and BoltzTraP2 26.3.1"}, "notes": ["A carrier's mass is the harmonic mean over directions.", "The distance to the next band is the least at one k-point, among the states within 0.1 eV of the edge.", "The masses are averaged over magnetic domains.", "Spin–orbit coupling on its heavy atoms can change the masses markedly.", "The moments are held in their order, which a real crystal may have lost at 300 K. Another order, even of nearly the same energy, can halve or double a heavy mass.", "Values are capped at 50 mₑ. A heavier mass is only rough, and the interpolation's noise can make it far too light.", "These masses can depend strongly on the U, and with the same U two codes differed by a quarter in one of our tests. Real carriers in such a crystal may hop as small polarons, which are left out.", "The remaining notes are on the crystal's structure and ground state.", "The gap in r²SCAN+U may be too narrow, but a U on Mo or W can also open a gap in a crystal that is really a metal.", "r²SCAN+U can choose the wrong magnetic order, or give one to a crystal that really has none."], "caution": "Some of these results are doubtful; see the notes after them.", "values": {"electron_mass_mₑ": 2.9, "electron_masses_by_direction_mₑ": {"along a": 2.0, "along b": 2.2, "normal to the ab plane": 13}, "electron_density_of_states_mass_mₑ": 4.5, "effective_density_of_conduction_states_at_300_K_per_cm3": 2.4e+20, "distance_to_the_next_conduction_band_of_its_spin_eV": 0.08, "hole_mass_mₑ": 3.4, "hole_masses_by_direction_mₑ": {"along a": 1.6, "along b": 4.2, "normal to the ab plane": "over 50"}, "hole_density_of_states_mass_mₑ": 7.4, "effective_density_of_valence_states_at_300_K_per_cm3": 5.1e+20, "distance_to_the_next_valence_band_of_its_spin_eV": 0.1}, "structure": {"cell": {"a": 9.557, "b": 5.903, "c": 7.784, "beta": 91.81}, "sites": [["Tl", "2a", 0, 0, 0], ["Mo", "2c", 0, 0, 0.5], ["Mo", "4i", 0.3589, 0, 0.7223], ["O", "4i", 0.2073, 0, 0.5865], ["O", "4i", 0.3151, 0, 0.9353], ["O", "8j", 0.0403, 0.2497, 0.3167]], "relaxed_in": "r²SCAN+U (U = 2.7 eV on Mo)", "starting_structure": "a guess, made by putting other elements into another crystal's structure, and relaxing or resizing it with learned potentials"}, "ground_state": {"method": "r²SCAN+U", "program": "dft", "energy_above_hull_meV_per_atom": 12, "magnetic_order": "antiferromagnetic"}, "notes_on_the_results": {"notes": ["Holes: 1.60 mₑ along a, 4.15 along b and 140 normal to the ab plane, with a harmonic mean of 3.44. Their density-of-states mass, with all bands and valleys, is 7.42 mₑ. At the edge's own wavevector, the next band of its spin lies 0.26 eV lower. Among the states within 0.1 eV of the edge, that vertical distance falls to about 0.10 eV.", "The magnetic cell is twice as large as the crystal's primitive cell. That folds the bands, so the next band can be the same one, brought from another wavevector.", "The remaining notes are on the crystal's structure and ground state.", "In its magnetic order, a distortion shifts atoms by up to 0.01 Å, which is averaged out in the structure that is given."], "on_the_method": {"known_error": "We have no test on magnets or on bands as narrow as its holes', whose masses depend strongly on the functional and the U, and whose real carriers often hop as small polarons."}}, "run_times": {"this_property": ["r²SCAN+U single point with band energies, 6 runs (24 atoms, 96 k-points, spin-polarised): from 27 s (bands at 61 k-points) to 3.2 min (bands at 300 k-points) on 16 vCPUs, summing to 11 min.", "BoltzTraP2, band interpolation and Boltzmann transport (24 atoms, 16 bands, 588 irreducible k-points): 8 s on 4 vCPUs (Intel Xeon).", "Together these used 3.0 vCPU-hours."]}}